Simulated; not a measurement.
{"step": "CHNH* → HCN* + H*", "face": "Ti₅Si₃(0001)", "about": "Part of a network of reactions for the thermal atomic layer deposition of Ti5Si3 on itself. The slab was cut from the crystal at rev-vdW-DF2's lattice (a = 7.444, c = 5.105 Å), and is 7.7 Å thick, with its lowest 53% of atoms held and Si and Ti outermost. In rev-vdW-DF2 it had the lowest surface energy of 13 endings of 3 low-index faces that aren't polar, each in its smallest cell, at chemical potentials midway between those of the film's equilibria with its two neighbouring solids. It's a magnet in rev-vdW-DF2, with up to 0.3 μB on an atom, and the learned potentials that proposed its structures take no spin. In rev-vdW-DF2's tests of this slab with Cl, CO and an adatom, a finer k-mesh than the energies' moved an energy of adsorption by up to 0.005 eV (0.2%), and more held layers by 0.08 eV (3.8%), where the percentages are of those energies' mean size. The moments lie in the slab's held underside, and the calculated crystal has none. They vary by a few μB a cell with the method and the k-mesh, at little cost in energy. r²SCAN+rVV10 would make the clean slab a stronger magnet, and 10 meV an atom lower than without spin, but that state isn't used.", "method": "Plane-wave PAW DFT in our DFT code. rev-vdW-DF2 made the structures and vibrations, from starts that learned potentials proposed, and r²SCAN+rVV10, optB88-vdW and RPBE are single points on those structures. optB88-vdW is close kin to rev-vdW-DF2, so their agreement shows little, and RPBE has no dispersion, so it binds large fragments too weakly. A star marks what is adsorbed. Each fragment is alone in its cell on a clean face, where a film that grows is crowded and rough. Energies are electronic, with no zero-point energy unless they say so. The slab is Ti54Si36, with its lowest 48 atoms held, in a cell of 1.44 nm² by 22.5 Å, with a dipole correction. Its k-mesh is 2×2 shifted for structures and 3×3 shifted for energies, which are extrapolated from a Gaussian smearing of 0.2 eV. Each energy had a search for lower electronic states. rev-vdW-DF2's also tested for a magnet, and the other methods have spin only where it found one. Wavenumbers are with the slab held still, so by the reduced mass the stretch of a bond to one of its atoms is too low, by up to about half where that atom is much the lighter. Reactants and products are each at their lowest found, and apart, from runs that aren't among those timed here. Atoms count as bonded within 1.22 times the sum of their covalent radii plus 0.1 Å, and hollows of different stacking aren't told apart.", "search": "The learned potential PET-MAD began 18 scans and 40 guesses with the bonds half made, and refined the lowest, which it also tried at 24 other places. Another learned potential climbed from 32 copies of the lowest tops. DFT tried 1 of the lowest paths, and a lower one may exist. Moves between sites and conformers are taken to be faster than the step. One calculator jumped between all these structures, which is the likely cause of any warning on its trajectory's energy.", "known_errors": ["Against 15 barriers of small molecules on Ru, Rh, Ir and NiAl, derived from measurements (three are those of functionals that match molecular beams, one of them RPBE), the mean absolute error was 0.41 eV (46% of the mean size) in rev-vdW-DF2, 0.50 (55%) in r²SCAN+rVV10, 0.35 (39%) in optB88-vdW and 0.16 (18%) in RPBE. On average rev-vdW-DF2 put the 7 from the gas 0.56 eV (77%) too low, the 5 splittings on the surface 0.29 eV (31%) too low and the 3 recombinations 0.28 eV (22%) too high. In rev-vdW-DF2, 29 differences between them of over 0.2 eV (0.87 on average) were 58% off, and 86% had the right sign. So rev-vdW-DF2 missed our pass mark (0.2 eV and 25%, with differences under 50% off and 85% right in sign). RPBE met it. Trends between faces are barely tested. No measured case had a halogen, a precursor or a large ligand, or was on Mo or a silicide.", "A random 162 steps were searched again on PET-MAD alone, about three times as hard and from another seed. In rev-vdW-DF2 its top was over 0.1 eV lower (about 14% of a typical barrier) in 24, and that much higher in 11. Only 10 of the lower ones were converged saddles that lead to the products, and those were at most 0.5 eV lower.", "As a test of the program alone, VASP made r²SCAN+rVV10 single points on the same structures for 1099 steps of smaller fragments without spin. Its barriers differed from our DFT code's by a mean 0.004 eV (0.6% of their mean size), and by at most 0.03."], "outcome": "The top is a saddle that was converged on DFT's forces, with a negative curvature along its mode. DFT relaxations from its two sides gave the structures before and after it. Those could stop at 0.05 eV/Å, so either may be a shelf and no true minimum.", "top_above_the_reactants_eV": {"rev-vdW-DF2": 0.75, "r²SCAN+rVV10": 0.79, "optB88-vdW": 0.8, "RPBE": 0.8, "range": "0.05 eV, 6% of their mean size (0.05 eV without RPBE)"}, "reaction_energy_eV": {"rev-vdW-DF2": -1.72, "r²SCAN+rVV10": -1.82, "optB88-vdW": -1.7, "RPBE": -1.61, "range": "0.21 eV, 12% of their mean size (0.12 eV without RPBE)", "signs": "agree"}, "rates": {"about": "By transition-state theory, at kT/h over the highest in free energy of the top and the two sides, with no tunnelling, diffusion or count of equivalent paths. Where two fragments meet, a constant is per site, and is to be multiplied by both coverages. The adsorbate's atoms vibrate harmonically on a rigid slab, with imaginary modes and those under 50 cm⁻¹ raised to that, which understates the entropy of what is loosely bound.", "°C": [200, 300, 400], "forward": {"rev-vdW-DF2_zero_point_change_to_the_top_eV": -0.17, "rev-vdW-DF2_prefactor_over_the_top_at_300_°C_per_s": "9.1e+12", "log10_rate_constant_per_s": {"rev-vdW-DF2": [6.8, 7.9, 8.7], "r²SCAN+rVV10": [6.3, 7.6, 8.4], "optB88-vdW": [6.2, 7.5, 8.3], "RPBE": [6.2, 7.4, 8.3], "range": [0.6, 0.5, 0.4], "range_without_RPBE": [0.6, 0.4, 0.4]}}, "backward": {"rev-vdW-DF2_zero_point_change_to_the_top_eV": -0.06, "rev-vdW-DF2_prefactor_over_the_top_at_300_°C_per_s": "1.4e+13", "log10_rate_constant_per_s": {"rev-vdW-DF2": [-12.5, -8.0, -4.8], "r²SCAN+rVV10": [-14.0, -9.2, -5.9], "optB88-vdW": [-12.9, -8.3, -5.1], "RPBE": [-12.0, -7.5, -4.4], "range": [2.0, 1.7, 1.5], "range_without_RPBE": [1.5, 1.2, 1.1]}}}, "in_rev-vdW-DF2": {"apart": {"CHNH*": "C to 1 Si and 2 Ti; N to 3 Ti", "HCN*": "C to 1 Si and 2 Ti; N to 3 Ti", "H*": "H to 3 Ti"}, "along_the_path": {"before": {"eV_against_the_top_on_the_structures_mesh": -0.75, "parting_N3–H4_Å": 1.03, "bonded": "C to 1 Si and 2 Ti; N to 3 Ti"}, "top": {"eV_against_the_top_on_the_structures_mesh": 0.0, "parting_N3–H4_Å": 1.26, "bonded": "C to 1 Si and 2 Ti; N to 3 Ti; H to 2 Ti"}, "after": {"eV_against_the_top_on_the_structures_mesh": -0.97, "parting_N3–H4_Å": 2.48, "bonded": "C to 1 Si and 2 Ti; N to 3 Ti; H to 1 Si and 1 Ti"}}, "at_the_top": {"bonds_to_the_slab_Å": {"C1–Si(s)": [1.99], "C1–Ti(s)": [2.23, 2.25], "N3–Ti(s)": [2.02, 2.11, 2.2], "H4–Ti(s)": [1.95, 2.1]}, "own_bonds_Å": {"C1–H2": 1.1, "C1–N3": 1.39, "N3–H4": 1.26}, "bader_charge_e": -1.68, "bader_charges_e": {"C1": -0.5, "H2": 0.07, "N3": -1.33, "H4": 0.08}, "work_function_eV": {"clean": 4.54, "with_it": 4.4}, "d_band_centre_of_the_bonded_atoms_when_clean_eV": 0.95, "moment_of_the_cell_μB": {"clean": 2.07, "with_it": 0.98}, "largest_move_of_a_slab_atom_Å": 0.26, "wavenumbers_cm-1": "1082i 318 341 362 396 540 681 941 1120 1165 1343 2992", "structure_Å": "C1 0.00 0.00 1.29; H2 -0.25 -0.11 2.35; N3 1.19 0.63 0.94; H4 1.23 1.88 1.07; Ti(s) 1.24 -1.17 -0.18; Ti(s) -0.41 1.59 -0.21; Si(s) -1.28 -0.78 -0.01; Ti(s) 2.62 1.44 -0.22"}}, "doubts": ["Some of these results are doubtful; see the notes after them."], "notes_on_the_results": {"doubts": ["CHNH* has no spin in r²SCAN+rVV10, which would make the slab a stronger magnet. Its energy includes rev-vdW-DF2's change with spin less the clean slab's, of -0.01 eV.", "CHNH* had the program's warning on its electronic state: unconfirmed state.", "HCN* has no spin in r²SCAN+rVV10, which would make the slab a stronger magnet. Its energy includes rev-vdW-DF2's change with spin less the clean slab's, of -0.01 eV.", "HCN* had the program's warning on its electronic state: unconfirmed state.", "H* has no spin in r²SCAN+rVV10, which would make the slab a stronger magnet. Its energy includes rev-vdW-DF2's change with spin less the clean slab's, of -0.03 eV.", "H* had the program's warning on its electronic state: changed order, unconfirmed state.", "The top has no spin in r²SCAN+rVV10, which would make the slab a stronger magnet. Its energy includes rev-vdW-DF2's change with spin less the clean slab's, of -0.01 eV.", "The top had the program's warning on its electronic state: unconfirmed state."]}, "run_times": ["a search for a fragment's poses with the learned potential PET-MAD (94 atoms): 299 s on 16 vCPUs (Intel Xeon).", "a search for a step's saddles with the learned potential PET-MAD (94 atoms): 1,191 s on 16 vCPUs (Intel Xeon).", "rev-vdW-DF2 search for a saddle and its ends in our DFT code, with the learned potential PET-MAD choosing the steps (94 atoms): 3,729 s on 16 vCPUs (Intel Xeon).", "rev-vdW-DF2 relaxation of a slab in our DFT code (90 atoms): 360 s on 16 vCPUs (AMD EPYC).", "rev-vdW-DF2 single point on a slab in our DFT code, with a search for lower electronic states, 5 runs (90 to 94 atoms): 161 to 2,087 s each on 16 vCPUs (AMD EPYC, Intel Xeon).", "r²SCAN+rVV10 single point on a slab in our DFT code, with a search for lower electronic states, 2 runs (90 to 94 atoms): 144 to 187 s each on 16 vCPUs (AMD EPYC).", "optB88-vdW single point on a slab in our DFT code, with a search for lower electronic states, 2 runs (90 to 94 atoms): 1,603 to 1,677 s each on 16 vCPUs (AMD EPYC, Intel Xeon).", "RPBE single point on a slab in our DFT code, with a search for lower electronic states, 2 runs (90 to 94 atoms): 636 to 799 s each on 16 vCPUs (AMD EPYC).", "searches for saddles and their ends with a learned potential, and not DFT (94 atoms): 42 s on one shared H100.", "rev-vdW-DF2 force constants of an adsorbate by finite differences in our DFT code (94 atoms): 1,094 s on 16 vCPUs (AMD EPYC)."]}